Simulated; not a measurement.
{"formula": "CsHSO4", "space_group": "P2_1/c", "property": "refractive index and optical absorption", "method": {"name": "r²SCAN by independent particles, moved to HSE06's gap, without excitons, local fields, phonons or spin–orbit coupling", "program": "dft", "known_error": "In our tests on 54 crystals with direct gaps over 1.2 eV, it missed the refractive index measured below the gap by 3% on average, while Abbe numbers were about a quarter too high, and absorption near the edge was often only half the measured."}, "notes": ["The onsets share the error of HSE06's gap. In our tests on 19 crystals other than halides to which it gave over 6 eV, HSE06 missed the measured gap, mostly an edge of absorption, by 0.65 eV on average, and was usually too narrow.", "The remaining notes are on the crystal's structure and ground state.", "The gap in r²SCAN is typically 20 to 30% too narrow, by our tests."], "structure": {"cell": {"a": 8.195, "b": 5.792, "c": 11.084, "beta": 119.07}, "sites": [["Cs", "4e", 0.2143, 0.2417, 0.3464], ["H", "4e", 0.5335, 0.0096, 0.7832], ["S", "4e", 0.2555, 0.7336, 0.1019], ["O", "4e", 0.1083, 0.7376, 0.96], ["O", "4e", 0.1965, 0.7463, 0.206], ["O", "4e", 0.3717, 0.5388, 0.6167], ["O", "4e", 0.3869, 0.5397, 0.1292]], "relaxed_in": "r²SCAN", "starting_structure": "a measured one from the Crystallography Open Database"}, "values": {"refractive_index_at_long_wavelengths": 1.54, "electronic_permittivity": 2.37, "refractive_index_at_589_nm": 1.55, "refractive_index_at_589_nm_by_polarisation": {"along b": 1.53, "at 9° from a": 1.54, "nearly perpendicular to the ab plane": 1.58}, "birefringence_at_long_wavelengths": 0.043, "birefringence_at_589_nm": 0.044, "abbe_number": 82, "onset_of_direct_absorption_at_1_per_μm_eV": 8.81, "onset_above_band_gap_eV": 1.37, "onset_of_direct_absorption_at_10_per_μm_eV": 9.34, "direct_absorption_at_589_nm_per_μm": 0, "efficiency_of_an_ideal_solar_cell_0.5_μm_thick_by_direct_absorption_percent": 0.0}, "ground_state": {"method": "r²SCAN", "program": "dft", "energy_above_hull_meV_per_atom": 0, "magnetic_order": "none"}, "notes_on_the_results": {"notes": ["Every transition is moved up by 1.10 eV, which makes the least direct gap 7.45 eV, as in HSE06. That is also its band gap.", "The transition across r²SCAN's least direct gap, at Γ, is forbidden or nearly so: its Kane energy 2|p|²/m is under 0.01 eV. The first transition at that point whose mean Kane energy is 1 eV or more lies 1.81 eV higher.", "Direct absorption that is under 1 per μm, but can still matter in a thick piece, begins at the least direct gap of 7.45 eV.", "Some polarisation reaches 1 per μm at 8.67 eV, and at 8.91 eV all of them do, a spread of 0.23 eV. The first polarisation lies nearly perpendicular to the ab plane and the last along b, 90° apart.", "Up to 14 eV, the mean ε₂, smoothed, has a peak of 2.7 at 11.4 eV."]}, "run_times": {"this_property": ["HSE06 single point with band energies (28 atoms, 12 k-points, bands at 7 k-points): 37 s on 16 vCPUs (AMD EPYC).", "r²SCAN single point with independent-particle optics, 2 runs (28 atoms, 36 k-points): 35 s (1 k-point for the optics, 63 empty bands) and 9.7 min (100 empty bands) on 4 vCPUs (AMD EPYC).", "Together these used 51 vCPU-minutes."]}}